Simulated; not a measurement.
{"formula": "Ba2YCu3O7", "space_group": "Pmmm", "property": "sound speeds, the Debye temperature, and rough estimates of the thermal conductivity", "method": {"name": "Christoffel's equation for sound, starting from the crystal as relaxed in MS2", "program": "VASP 6.6.1", "in_general": "The elastic constants, from strained cells in the ground state's own method, give the speeds and the Debye temperature. Cahill's model gives the conductivity of a glass, and Slack's formula a rough one for the crystal, with no scattering calculated and the anharmonicity guessed from Poisson's ratio. In our test on 51 measured crystals, with r²SCAN's elastic constants, Slack's was typically off by a factor of 2.6, either way. The ground state's own program gives the stresses. Our own scripts fit the elastic constants to them, and apply the published formulas.", "caveats": ["The ground state's runs didn't search the filling of the open d or f shell, so a state of lower energy, perhaps with a gap, may have been missed."]}, "structure": {"cell": {"a": 3.822, "b": 3.867, "c": 11.622}, "sites": [["Ba", "2q", 0, 0, 0.3173], ["Y", "1a", 0, 0, 0], ["Cu", "1h", 0.5, 0.5, 0.5], ["Cu", "2t", 0.5, 0.5, 0.1443], ["O", "1d", 0.5, 0, 0.5], ["O", "2r", 0, 0.5, 0.1224], ["O", "2s", 0.5, 0, 0.1224], ["O", "2t", 0.5, 0.5, 0.3413]], "relaxed_in": "MS2", "starting_structure": "a measured one from the Crystallography Open Database"}, "values": {"longitudinal_sound_speed_of_a_polycrystal_in_km/s": null, "shear_sound_speed_of_a_polycrystal_in_km/s": null, "Debye_mean_of_the_sound_speeds_in_km/s": null, "highest_sound_speed_in_any_direction_in_km/s": null, "lowest_sound_speed_in_any_direction_in_km/s": null, "acoustic_impedance_of_a_polycrystal_in_MRayl": null, "Debye_temperature_from_the_elastic_constants_in_K": null, "least_lattice_thermal_conductivity_at_300_K_by_Cahill's_model_in_W/(m_K)": null, "lattice_thermal_conductivity_at_300_K_by_Slack's_formula_in_W/(m_K)": null}, "notes_on_the_results": {"notes": ["Sound, from the elastic constants by VASP's MS2: not settled. The unstrained cell, against which a magnet's strained cells are checked, couldn't be calculated."]}, "run_times": {"this_calculation": ["The learned potential PET-OMat, finite-difference Hessian to precondition DFT's relaxation, 7 runs (26 atoms): 9 to 11 s each on 4 vCPUs (Intel Xeon), summing to 69 s.", "VASP, MS2 relaxation in a fixed cell for the elastic constants, 6 runs (26 atoms, 10×10×10 k-mesh, spin-polarised): from 4.5 h to 8.1 h (both of those: 3 steps) on 32 vCPUs, summing to 42 h.", "VASP, MS2 relaxation in a fixed cell for the elastic constants, unfinished (26 atoms, 10×10×10 k-mesh, spin-polarised): 1.7 h on 32 vCPUs (AMD EPYC).", "Together these used 1400 vCPU-hours."]}}